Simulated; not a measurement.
{"formula": "CsBr", "space_group": "Pm-3m", "property": "relaxed structure and ground state", "method": {"name": "r²SCAN", "program": "ABINIT 10.8.3", "in_general": "The crystal is relaxed with density functional theory in ABINIT, a plane-wave PAW code, using r²SCAN, a meta-GGA functional, with spin. DFT starts from a learned potential's guess (PET-MAD or PET-OMat) where that lies near the starting structure, and from the starting structure too where the guess goes far. A few collinear magnetic orders are tried wherever a moment survives, and the relaxation keeps the starting symmetry unless such an order lowers it. All this is at 0 K, for perfectly ordered crystals, without zero-point energy, spin–orbit coupling, a Hubbard U or long-range dispersion forces. ABINIT's PAW files are the JTH set, which was made with PBE."}, "values": {"volume_Å3_per_atom": 40.58, "density_g_per_cm3": 4.35, "formation_energy_eV_per_atom": -2.021, "band_gap_eV": 5.16, "least_direct_gap_eV": 5.16, "magnetic_order": "none"}, "structure": {"cell": {"a": 4.33}, "sites": [["Cs", "1a", 0, 0, 0], ["Br", "1b", 0.5, 0.5, 0.5]], "relaxed_in": "r²SCAN", "starting_structure": "a measured one from the Crystallography Open Database", "before_relaxation": {"space_group": "Pm-3m", "cell": {"a": 4.286}, "sites": [["Cs", "1a", 0, 0, 0], ["Br", "1b", 0.5, 0.5, 0.5]]}}, "measured": ["Measured at an unlisted temperature: a = 4.286 Å (Wyckoff, Crystal Structures, volume 1, 1963; COD 9008788). That cell is probably in the old kX units, and so may be 0.2% too short. The relaxed volume is 3.1% larger."], "notes_on_the_results": {"notes": ["Relaxed CsBr: space group Pm-3m, 2 atoms in the primitive cell, 40.58 Å³ per atom, 4.35 g/cm³", "Neighbours: Cs has 8 Br at 3.75 Å [CsBr₈ cube]. Br has 8 Cs at 3.75 Å.", "Formation energy: −2.021 eV per atom, from bcc Cs (space group Im-3m) and solid Br₂ (space group Cmce).", "Magnetism: no moments survive from a start with parallel spins.", "Band gap (r²SCAN): 5.16 eV, direct, at Γ. The valence bands are as high at M, to within 0.01 eV."]}, "run_times": {"this_calculation": ["The learned potential PET-MAD, first guess at the structure, which DFT may not use (2 atoms): 14 s on 4 vCPUs (Intel Xeon).", "ABINIT, r²SCAN single point (2 atoms, 54 k-points, spin-polarised, light settings): 36 s on 16 vCPUs (AMD EPYC).", "The learned potential PET-OMat, finite-difference Hessian to precondition DFT's relaxation, 2 runs (2 atoms): 9 to 10 s each on 4 vCPUs (AMD EPYC).", "ABINIT, r²SCAN relaxation, 2 runs (2 atoms, 3 steps): 61 s (54 k-points) and 74 s (256 k-points) on 16 vCPUs (AMD EPYC).", "ABINIT, r²SCAN single point with band energies (2 atoms, 108 k-points, bands at 60 k-points): 39 s on 16 vCPUs (AMD EPYC).", "Together these used 58 vCPU-minutes."]}}